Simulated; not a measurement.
{"formula": "Rb4CdCl6", "space_group": "R-3c", "property": "dielectric response", "method": {"name": "r²SCAN perturbation theory for the field, and r²SCAN+rVV10 finite displacements for the vibrations, at 0 K", "program": "dft", "known_error": "In our tests against measurements, in r²SCAN, electronic permittivities of main-group and closed-shell compounds were typically 4% too high (65 crystals), and static ones under 20 were 4% off (85, mostly measured at room temperature)."}, "notes": ["The indices and the reflectance, at normal incidence, hold well below the gap and above the vibrations, and the polarisability is by Clausius and Mossotti's relation. A single permittivity is a mean over directions, and the single index and the reflectance follow from the mean electronic permittivity. The principal indices are listed lowest first, and the birefringence is their spread.", "Tensors have x along a and y in the plane of a and b, and a Born tensor is that of the atom at its site's listed position, with a row for each direction of the field. An element's sites are numbered in the structure's order.", "The listed frequencies are harmonic, at Γ and transverse, with each degenerate set given once. Stability away from Γ wasn't calculated.", "The remaining notes are on the crystal's structure and ground state.", "The gap of a halide in r²SCAN+rVV10 is typically 25 to 35% too narrow, by our tests."], "structure": {"cell": {"a": 12.319, "c": 15.5}, "sites": [["Rb", "6a", 0, 0, 0.25], ["Rb", "18e", 0.374, 0, 0.25], ["Cd", "6b", 0, 0, 0], ["Cl", "36f", 0.0281, 0.1884, 0.401]], "relaxed_in": "r²SCAN+rVV10", "starting_structure": "a measured one from the Crystallography Open Database"}, "values": {"static_permittivity": 5.48, "electronic_permittivity": 2.56, "ionic_permittivity": 2.92, "refractive_index": 1.6, "principal_refractive_indices": [1.597, 1.597, 1.603], "birefringence": 0.005, "reflectance_below_the_gap": 0.053, "electronic_polarisability_Å3_per_formula_unit": 27.7, "static_permittivity_tensor": [[5.62, 0, 0], [0, 5.62, 0], [0, 0, 5.2]], "electronic_permittivity_tensor": [[2.55, 0, 0], [0, 2.55, 0], [0, 0, 2.57]], "born_charges_e": [{"site": "Rb1", "mean": 1.16, "tensor": [[0.97, 0, 0], [0, 0.97, 0], [0, 0, 1.54]]}, {"site": "Rb2", "mean": 1.21, "tensor": [[1.16, 0, 0], [0, 1.32, 0.16], [0, 0.14, 1.14]]}, {"site": "Cd", "mean": 2.26, "tensor": [[2.25, 0.04, 0], [-0.04, 2.25, 0], [0, 0, 2.28]]}, {"site": "Cl", "mean": -1.17, "tensor": [[-1.05, 0.14, -0.11], [0.11, -1.27, 0.21], [-0.1, 0.19, -1.2]]}], "infrared_active_frequencies_cm-1": [58, 61, 63, 64, 76, 82, 98, 108, 111, 122, 125, 148, 148, 151, 181, 188, 192], "permittivity_that_each_adds": [0.13, 0.0, 0.0, 0.04, 0.17, 0.07, 0.21, 0.0, 0.0, 0.72, 0.2, 0.3, 0.74, 0.12, 0.08, 0.03, 0.12], "other_optical_frequencies_cm-1": [30, 54, 60, 63, 64, 73, 76, 78, 82, 94, 104, 110, 112, 118, 122, 140, 141, 154, 155, 164, 166, 168, 197, 218, 221], "highest_polar_longitudinal_frequency_cm-1": 212}, "measured": ["Measured: refractive index 1.58 (at 589 nm)."], "ground_state": {"method": "r²SCAN+rVV10", "program": "dft", "energy_above_hull_meV_per_atom": 0, "magnetic_order": "none"}, "notes_on_the_results": {"notes": ["Of the 2.92 that the ions add to the mean permittivity, 0.74 comes from the vibration at 148 cm⁻¹ (kinetic energy 63% Cl, 23% Rb and 14% Cd), 0.72 from that at 122 cm⁻¹ (71% Cl and 19% Cd) and 0.30 from that at 148 cm⁻¹ (83% Cl and 12% Cd). The lowest vibration that adds 0.1 or more is at 58 cm⁻¹ (72% Rb, 16% Cl and 12% Cd), and adds 0.13. The polar vibrations' mean frequency, weighted by what each adds and taken over inverse squares, is 113 cm⁻¹.", "The lowest optical vibration's kinetic energy is 76% Rb and 24% Cl, and the highest one's 100% Cl.", "The structure's symmetry forbids piezoelectricity."]}, "run_times": {"this_property": ["r²SCAN+rVV10 finite-difference Γ-point phonons with their ground state (22 atoms, 3×3×3 k-mesh): 2.5 min on 16 vCPUs (Intel Xeon).", "r²SCAN DFPT permittivity and Born charges with their ground state (22 atoms, 3×3×3 k-mesh, further k-points of its own for the field's response): 20 s on 16 vCPUs (AMD EPYC).", "Together these used 45 vCPU-minutes."]}}